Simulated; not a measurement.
{"step": "Ru(C2H5)Cp(CO)2* → Ru(C2H5)(CO)2* + (Cp)*", "covered_by": "NH*, 6 in the cell, or 3.8 a nm²", "abbreviations": {"Cp": "cyclopentadienyl, C5H5"}, "face": "Ru(0001)", "about": "Part of a network of reactions for the thermal atomic layer deposition of Ru on itself. The slab was cut from the crystal at rev-vdW-DF2's lattice (a = 2.711, c = 4.276 Å), and is 6.4 Å thick, with its lowest 50% of atoms held. In rev-vdW-DF2's tests of this slab with Cl, CO and an adatom, a finer k-mesh than the energies' moved an energy of adsorption by up to 0.01 eV (0.5%), a wider cell (where the site was the same) by 0.01 eV (0.6%), and more held layers by 0.07 eV (3.3%), where the percentages are of those energies' mean size.", "method": "Plane-wave PAW DFT in our DFT code. rev-vdW-DF2 made the structures and vibrations, from starts that learned potentials proposed, and r²SCAN+rVV10, optB88-vdW and RPBE are single points on those structures. optB88-vdW is close kin to rev-vdW-DF2, so their agreement shows little. RPBE has no dispersion, so it binds large fragments too weakly, to the slab and to each other. A star marks what is adsorbed. Energies are electronic, with no zero-point energy unless they say so. PET-MAD ran with D3 dispersion. The slab is Ru100, with its lowest 50 atoms held, in a cell of 1.59 nm² by 25 Å, with a dipole correction. Its k-mesh is 2×2 shifted for structures and 3×3 shifted for energies, which are extrapolated from a Gaussian smearing of 0.2 eV. Each energy had a search for lower electronic states. rev-vdW-DF2's also tested for a magnet, and the other methods have spin only where it found one. In a bond or a structure the slab's atoms are marked (s) and the layer's (l), and z is from the slab's highest atom under the layer alone. Atoms count as bonded within 1.22 times the sum of their covalent radii plus 0.1 Å, and hollows of different stacking aren't told apart. Wavenumbers are with the slab held still, so by the reduced mass the stretch of a bond to one of its atoms is too low, by up to about half where that atom is much the lighter. The layer is held still too, so the stretch of a heavy atom's bond to one of its light atoms can be several times too low. The layer's copies are spectators, and whatever the equation names is added to them. Every structure has that same count, which stay whole on the slab but are arranged anew, and its energy is taken against the layer alone, as its own search arranged it, which needn't be the lowest way. What is added can squeeze the spectators into the rest of a small cell, which can cost more than on a wide face at this coverage. Only a metal atom that is added, bare or in a complex, may bond to spectators, and not if one of its ligands is their like. Any other bond to one counts as another species, and so as another step. Whether such a layer would form, or last at a process's temperature, isn't tested here. Each reactant and product is at its lowest found, in a cell of its own with the whole layer. But Ru(C2H5)Cp(CO)2* was sought by landing the free molecule, so a lower form may lie behind a barrier. A path may pass through such a form, and the values still count from the given one.", "the_layer_alone_in_rev-vdW-DF2": {"copies_by_their_bonds": {"N to 3 Ru": 6}}, "search": "The learned potential PET-MAD began 64 scans, tried tops in 192 further arrangements of the spectators, and refined the lowest. DFT tried 3 of its lowest paths, and a lower one may exist. Moves between sites, of the spectators too, are taken to be faster than the step.", "known_errors": ["Against 15 barriers of small molecules on Ru, Rh, Ir and NiAl, derived from measurements (three are those of functionals that match molecular beams, one of them RPBE), the mean absolute error was 0.41 eV (46% of the mean size) in rev-vdW-DF2, 0.50 (55%) in r²SCAN+rVV10, 0.35 (39%) in optB88-vdW and 0.16 (18%) in RPBE. On average rev-vdW-DF2 put the 7 from the gas 0.56 eV (77%) too low, the 5 splittings on the surface 0.29 eV (31%) too low and the 3 recombinations 0.28 eV (22%) too high. In rev-vdW-DF2, 29 differences between them of over 0.2 eV (0.87 on average) were 58% off, and 86% had the right sign. So rev-vdW-DF2 missed our pass mark (0.2 eV and 25%, with differences under 50% off and 85% right in sign). RPBE met it. Trends between faces are barely tested. No measured case had a halogen, a precursor or a large ligand, or was on Mo or a silicide.", "In all 26 whole reactions that were checked against tabulated enthalpies (of metal halides, carbonyls and RuO₄), all four methods put the way from the gaseous precursor to the film too far uphill, by a mean 1.6 to 1.9 eV a molecule (47% to 57% of the mean size). Their spread doesn't show this error, and how it's shared among the steps is unknown.", "That check is of clean faces. Among spectators only two values were checked, water's binding among O on Ru and CO's barrier to burning among O on Rh (with 0.44 of a layer, against the measured 0.5), and the mean absolute error was 0.18 eV (20% of the mean size) in rev-vdW-DF2, 0.33 (37%) in r²SCAN+rVV10, 0.18 (21%) in optB88-vdW and 0.27 (30%) in RPBE. These are too few for a pass.", "A lower arrangement may exist. A fragment that is no step's reactant has seldom had such a start.", "Of 161 random states and tops on covered faces, a search twice as long from another seed found one lower by over 0.1 eV for 29 (18%), by 1.12 eV at most, and only a higher one for 25. It found one for 1 of the 2 that had none.", "In 14 random cases with no spin in the narrower cells, VASP's r²SCAN+rVV10 gave the saddles' heights over their two ends within 0.008 eV of this program's on average (1.0% of their mean size), and 0.04 eV at worst."], "outcome": "The top is a saddle that was converged on DFT's forces, with a negative curvature along its mode. DFT relaxations from its two sides gave the structures before and after it. Those could stop at 0.05 eV/Å, so either may be a shelf and no true minimum. It's the highest point of a path of several stages, not all of which DFT followed. The reactants are still whole on both sides of this saddle, so it only changes how they're bound. ", "top_above_the_reactants_eV": {"covered": {"rev-vdW-DF2": 0.59, "r²SCAN+rVV10": 0.61, "optB88-vdW": 0.7, "RPBE": 0.64, "range": "0.11 eV, 17% of their mean size (0.11 eV without RPBE)"}, "clean": {"r²SCAN+rVV10": 0.6, "optB88-vdW": 0.54, "RPBE": 0.68}}, "top_above_the_free_molecule_eV": {"covered": {"rev-vdW-DF2": -1.74, "r²SCAN+rVV10": -2.15, "optB88-vdW": -1.54, "RPBE": 0.93, "range": "3.08 eV, 194% of their mean size (0.61 eV without RPBE)", "signs": "differ, but only by RPBE's"}, "clean": {"rev-vdW-DF2": -2.25, "r²SCAN+rVV10": -2.71, "optB88-vdW": -2.11, "RPBE": 0.33}}, "rise_of_the_top_from_the_clean_face_eV": {"RPBE": 0.6, "signs": "agree"}, "entrance": "PET-MAD pressed the molecule through the layer onto the slab and lifted it off in several ways, and DFT relaxed only the highest point of the lowest one or two, with the height of its centre held and springs that keep its bonds from stretching far, which can raise it. A point whose layer then moved by over 0.8 Å is passed over, so the easiest way in may be lower. It lay 3.7 Å from the slab, and at -0.41 eV against the free molecule in rev-vdW-DF2. So no clear barrier over the gas was seen, but the potential may hide one further in.", "rates": {"about": "By transition-state theory, at kT/h over the highest in free energy of the top and the two sides, with no tunnelling, diffusion or count of equivalent paths. Where two fragments meet, a constant is per site, and is to be multiplied by both coverages. The adsorbate's atoms vibrate harmonically on a rigid slab, with imaginary modes and those under 50 cm⁻¹ raised to that, which understates the entropy of what is loosely bound. They leave out the layer's own vibrations and the entropy of its arrangements. The products apart have no energy here, so no rise to them is counted.", "°C": [200, 300, 400], "forward": {"rev-vdW-DF2_zero_point_change_to_the_top_eV": -0.09, "rev-vdW-DF2_prefactor_over_the_top_at_300_°C_per_s": "4.3e+12", "log10_rate_constant_per_s": {"rev-vdW-DF2": [7.2, 8.2, 8.9], "r²SCAN+rVV10": [7.0, 8.0, 8.8], "optB88-vdW": [6.0, 7.2, 8.1], "RPBE": [6.7, 7.8, 8.6], "range": [1.2, 1.0, 0.8], "range_without_RPBE": [1.2, 1.0, 0.8]}}, "from_the_gas": {"about": "Of an ideal gas that is trapped at every collision, and then either leaves or takes this step, on 15 sites a nm². It assumes a free way to where the path begins, which may be a ready hole in the layer, so the real chance may be orders of magnitude lower.", "collisions_per_site_and_s_at_10_Pa": [5100.0, 4600.0, 4300.0], "log10_chance_per_collision_if_the_way_in_is_free": {"rev-vdW-DF2": [0.0, 0.0, 0.0], "r²SCAN+rVV10": [0.0, 0.0, 0.0], "optB88-vdW": [0.0, 0.0, 0.0], "RPBE": [-16.3, -14.6, -13.4], "range": [16.3, 14.6, 13.4], "range_without_RPBE": [0.0, 0.0, 0.0]}}}, "in_rev-vdW-DF2": {"apart": {"Ru(C2H5)Cp(CO)2*": "Ru to 2 Ru; C to 3 Ru; O to 1 Ru (×2); C to 2 Ru"}, "along_the_path": {"before": {"eV_against_the_top_on_the_structures_mesh": -0.22, "parting_Ru1–C11_Å": 2.12, "bonded": "Ru to 4 Ru; C to 1 Ru (×2); C to 2 Ru (×2); H to 1 Ru; C to 3 Ru; O to 1 Ru (×2)"}, "top": {"eV_against_the_top_on_the_structures_mesh": 0.0, "parting_Ru1–C11_Å": 2.19, "bonded": "Ru to 3 Ru; C to 1 Ru (×2); C to 3 Ru (×2); O to 1 Ru (×2)"}, "after": {"eV_against_the_top_on_the_structures_mesh": -0.36, "parting_Ru1–C11_Å": 2.32, "bonded": "Ru to 4 Ru; C to 1 Ru (×2); C to 2 Ru; H to 1 Ru; C to 3 Ru (×2); O to 1 Ru (×2)"}}, "at_the_top": {"bonds_to_the_slab_Å": {"Ru1–Ru(s)": [2.63, 2.65, 2.94], "C15–Ru(s)": [2.48], "C17–Ru(s)": [2.17], "C19–Ru(s)": [2.16, 2.24, 2.26], "O20–Ru(s)": [2.18], "C21–Ru(s)": [2.1, 2.27, 2.43], "O22–Ru(s)": [2.23]}, "own_bonds_Å": {"Ru1–C2": 2.19, "C2–C5": 1.52, "Ru1–C11": 2.19, "C9–C11": 1.41, "Ru1–C13": 2.23, "C11–C13": 1.45, "C13–C15": 1.46, "C9–C17": 1.45, "C15–C17": 1.46, "Ru1–C19": 1.98, "C19–O20": 1.25, "Ru1–C21": 2.0, "C21–O22": 1.24}, "bader_charge_e": -1.15, "bader_charges_e": {"Ru1": 0.62, "C2": -0.12, "C5": 0.03, "C9": -0.07, "C11": -0.12, "C13": -0.13, "C15": -0.13, "C17": -0.13, "C19": 0.4, "O20": -1.07, "C21": 0.44, "O22": -1.08}, "work_function_eV": {"the_layer_alone": 4.18, "with_it": 3.98}, "wavenumbers_cm-1": "25i 65 69 88 99 120 137 141 157 171 196 218 234 254 262 284 297 306 330 392 402 419 439 458 534 560 585 700 710 736 755 767 786 839 851 919 935 956 959 1005 1007 1031 1060 1156 1204 1222 1254 1293 1346 1356 1375 1399 1423 1443 1451 1467 2908 2939 2940 2964 2982 2994 3013 3113 3125 3142", "to_the_nearest_spectators_Å": ["H16–N(l) 2.66", "H16–N(l) 3.49", "O22–N(l) 3.54"], "structure_Å": "Ru1 0.00 0.00 2.06; C2 -1.25 0.67 3.73; H3 -1.61 -0.27 4.18; H4 -2.12 1.16 3.27; C5 -0.62 1.58 4.77; H6 -0.25 2.52 4.31; H7 -1.37 1.87 5.52; H8 0.21 1.12 5.31; C9 1.56 -2.00 2.98; H10 1.16 -3.01 3.09; C11 1.15 -0.87 3.71; H12 0.51 -0.90 4.59; C13 1.89 0.28 3.22; H14 1.95 1.25 3.69; C15 2.89 -0.23 2.29; H16 3.85 0.29 2.15; C17 2.74 -1.68 2.19; H18 3.60 -2.37 2.16; C19 -0.32 1.86 1.48; O20 -0.36 3.00 2.00; C21 -1.73 -0.85 1.52; O22 -2.76 -1.31 2.05; Ru(s) -1.85 1.07 0.04; Ru(s) -0.53 -1.36 -0.12; Ru(s) 0.90 1.14 -0.15; Ru(s) 2.21 -1.23 0.13; Ru(s) -0.51 3.43 -0.14; Ru(s) -3.23 -1.27 -0.13; N(l) 6.22 -0.47 1.20; N(l) 6.29 2.65 1.34; N(l) -5.81 -2.86 1.16"}}, "notes": ["On the clean face, the reactants are still whole on both sides of the saddle, so it only changes how they're bound.", "The two faces' tops are bound in unlike ways, so their difference includes a change of path.", "In RPBE the reactant lies above the free molecule at this structure, so barriers and rates from that state mean little there."], "run_times": ["a search for a fragment's layers with the learned potential PET-MAD (162 atoms): 2,599 s on 16 vCPUs (AMD EPYC).", "anneals by molecular dynamics, and relaxations with a learned potential, and not DFT (112 atoms): 93 s on one shared H100.", "relaxations with a learned potential, and not DFT (112 atoms): 1 s on one shared H100.", "rev-vdW-DF2 relaxation of a slab in our DFT code, 4 runs (112 atoms): 84 to 139 s each on 16 vCPUs (AMD EPYC).", "rev-vdW-DF2 single point on a slab in our DFT code, with a search for lower electronic states, 4 runs (112 to 134 atoms): 97 to 1,889 s each on 16 vCPUs (AMD EPYC, Intel Xeon).", "a search for a fragment's poses with the learned potential PET-MAD (122 atoms): 853 s on 16 vCPUs (AMD EPYC).", "a search for a step's saddles with the learned potential PET-MAD, 4 runs (122 to 134 atoms): 2,465 to 7,493 s each on 16 vCPUs (AMD EPYC, Intel Xeon).", "a search for a fragment's poses among spectators with the learned potential PET-MAD (134 atoms): 1,417 s on 16 vCPUs (AMD EPYC).", "rev-vdW-DF2 search for a saddle and its ends in our DFT code, with the learned potential PET-MAD choosing the steps, 2 runs (134 atoms): 3,605 to 14,095 s each on 16 vCPUs (AMD EPYC, Intel Xeon).", "r²SCAN+rVV10 single point on a slab in our DFT code, with a search for lower electronic states, 2 runs (112 to 134 atoms): 444 to 536 s each on 16 vCPUs (AMD EPYC).", "optB88-vdW single point on a slab in our DFT code, with a search for lower electronic states, 2 runs (112 to 134 atoms): 148 to 204 s each on 16 vCPUs (AMD EPYC).", "RPBE single point on a slab in our DFT code, with a search for lower electronic states, 2 runs (112 to 134 atoms): 110 to 122 s each on 16 vCPUs (AMD EPYC).", "rev-vdW-DF2 force constants of an adsorbate by finite differences in our DFT code, 4 runs (134 atoms): 1,269 to 3,319 s each on 16 vCPUs (AMD EPYC, Intel Xeon)."]}